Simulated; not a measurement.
{"formula": "Co7Se8", "space_group": "P3_121", "property": "magnetic moments under pressure", "method": {"name": "r²SCAN, from cells of slightly less and more volume with the shape and atoms relaxed, at 0 K", "program": "dft", "known_error": "In our tests of r²SCAN on three strongly magnetic metals, the net moment's fall with pressure was within 12% of the measured one in two of them, but three times too small in YFe₂, and in 29 crystals whose d ln m/d ln V was 1 or more, another meta-GGA found no magnetic order in half, and typically differed by a factor of two in the rest."}, "notes": ["The remaining notes are on the crystal's structure and ground state.", "Without a U, r²SCAN can turn an insulating sulfide or selenide with moments into a metal, as r²SCAN did GaV₄S₈ in our tests, though most such metals had no gap in HSE06 either.", "r²SCAN can give a metal moments that are too large, or that the real one lacks, and can choose the wrong order."], "caution": "The crystal's structure or ground state is in some doubt; see the notes after the results.", "values": {"log_moment_slope_with_log_volume": 1.97, "hydrostatic_bulk_modulus_GPa": 87.9}, "structure": {"cell": {"a": 7.258, "c": 15.774}, "sites": [["Co", "3a", 0.0114, 0, "1/3"], ["Co", "3a", 0.4896, 0, "1/3"], ["Co", "3b", 0.0036, 0, "5/6"], ["Co", "6c", 0.0034, 0.508, 0.3278], ["Co", "6c", 0.0004, 0.5033, 0.8345], ["Se", "6c", 0.1656, 0.3342, 0.5835], ["Se", "6c", 0.1674, 0.8329, 0.5872], ["Se", "6c", 0.1684, 0.334, 0.2562], ["Se", "6c", 0.3327, 0.6683, 0.4116]], "relaxed_in": "r²SCAN", "starting_structure": "a calculated one from the Materials Cloud three-dimensional crystals database, as copied in the data set Massive Atomic Diversity"}, "ground_state": {"method": "r²SCAN", "program": "dft", "energy_above_hull_meV_per_atom": 74, "magnetic_order": "antiferromagnetic"}, "notes_on_the_results": {"notes": ["With 2% less and more volume (steps of 0.02 in ln V), and the shape and atoms relaxed, in the same magnetic order, the pressure changes by +1.87 and −1.65 GPa, which is a bulk modulus of 87.9 GPa. Each 1% of volume changes a by 0.31% and c by 0.38%.", "The integral of the spin density's size, which is 0.68 μB per atom, changes by −3.96% when squeezed and by +3.92% when stretched, so d ln m/d ln V is 1.97.", "The remaining notes are on the crystal's structure and ground state.", "A non-collinear magnetic order, of which none was calculated, is likely to be lower.", "In its magnetic order, a distortion strains the crystal by up to 0.5% and shifts atoms by up to 0.04 Å, which is averaged out in the structure that is given."]}, "run_times": {"this_property": ["r²SCAN relaxation in a fixed cell, 7 runs (90 atoms, 72 k-points, spin-polarised): from 8.7 min (3 steps) to 24 min (4 steps) on 32 vCPUs (Intel Xeon), summing to 2.0 h."]}}